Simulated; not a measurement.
{"formula": "CsLi2Ca2Br7", "space_group": "I4/mmm", "property": "Bader charges", "method": {"name": "r²SCAN+rVV10, with Bader's analysis of the density", "program": "our DFT code", "known_error": "In our tests on over 100 crystals, our DFT code's and VASP's mean charges of an element differed by 0.01 e in the median, and by about 0.3 e at most, in perchlorates, where our DFT code's match a calculation with all the electrons."}, "notes": ["Sites are numbered by element in the order of the structure's list, and are given only where an element's atoms differ by 0.05 e or more.", "A Bader charge is not an oxidation state: in a salt it's usually smaller, and in an alloy it also counts how the atoms share the space.", "Our own script averages the atoms' charges, and gives any maximum of the density on a bond between two like atoms of a non-metal or metalloid to those atoms.", "The remaining notes are on the crystal's structure and ground state.", "The gap of a halide in r²SCAN+rVV10 is typically 25 to 35% too narrow, by our tests."], "values": {"mean_charges_e": {"Cs": 0.88, "Li": 0.92, "Ca": 1.55, "Br": -0.83}, "charges_of_unlike_sites_e": {"Br1": -0.81, "Br2": -0.87, "Br3": -0.82}, "mean_basin_volumes_Å3": {"Cs": 41.6, "Li": 4.1, "Ca": 13.1, "Br": 40.3}}, "structure": {"cell": {"a": 5.662, "c": 22.386}, "sites": [["Cs", "2a", 0, 0, 0], ["Li", "4d", 0, 0.5, 0.25], ["Ca", "4e", 0, 0, 0.3741], ["Br", "2b", 0, 0, 0.5], ["Br", "4e", 0, 0, 0.2477], ["Br", "8g", 0, 0.5, 0.1259]], "relaxed_in": "r²SCAN+rVV10", "starting_structure": "a calculated one from the Alexandria database"}, "ground_state": {"method": "r²SCAN+rVV10", "program": "our DFT code", "energy_above_hull_meV_per_atom": 18, "magnetic_order": "none"}, "run_times": {"this_property": ["Our DFT code, r²SCAN+rVV10 single point with Bader charges (12 atoms, 100 k-points): 36 s on 4 vCPUs (Intel Xeon)."]}}